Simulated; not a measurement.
{"formula": "LaTaON2", "space_group": "Fmmm", "property": "lattice thermal conductivity", "of": {"temperature_K": 300}, "method": {"name": "harmonic phonons by finite displacements in r²SCAN", "program": "Our DFT code for the forces and phonopy 4.13 for the interpolation, with our own scripts for the force constants and sums", "known_error": "In our tests of r²SCAN, 11 of 136 crystals with a measured structure had an imaginary mode, and in 7 crystals whose lowest mode was at 20i to 73i cm⁻¹, VASP's lay within 9 cm⁻¹ of it."}, "notes": ["The values leave out spin–orbit coupling."], "values": {"conductivity_W_per_m_K": null}, "structure": {"cell": {"a": 7.911, "b": 8.031, "c": 8.268}, "sites": [["La", "8i", 0, 0, 0.2459], ["Ta", "8e", 0.25, 0.25, 0], ["O", "8h", 0, 0.3103, 0], ["N", "8f", 0.25, 0.25, 0.25], ["N", "8g", 0.1901, 0, 0]], "relaxed_in": "r²SCAN", "starting_structure": "a calculated one from the Materials Project"}, "ground_state": {"method": "r²SCAN", "program": "our DFT code", "energy_above_hull_meV_per_atom": 50, "magnetic_order": "none"}, "notes_on_the_results": {"notes": ["No conductivity was calculated, since the Boltzmann equation needs every phonon to be real.", "There are imaginary modes at 4 of the 5 wavevectors that were calculated. The lowest calculated mode is 206i cm⁻¹ at Γ. It has 66% of its kinetic energy on N, 23% on Ta and 11% on O, and moves the atoms mostly along b. N moves furthest. So the crystal would distort at 0 K, unless zero-point motion prevents it. Heat can make such a structure stable, which harmonic phonons can't show.", "The remaining notes are on the crystal's structure and ground state.", "The crystal's relaxation began in space group C2/m with 10 atoms in the primitive cell, and ended within 0.03 Å of the higher symmetry of space group Fmmm.", "The crystal lies 50 meV per atom above another structure of this formula, one from OQMD in space group P1.", "At its size, the gap in r²SCAN is typically 20 to 40% too narrow, by our tests, and can be under half the real one."]}, "run_times": {"this_property": ["Our DFT code, r²SCAN single point, 13 runs (10 atoms, 6×6×6 k-mesh): 16 to 35 s each on 4 vCPUs (AMD EPYC), summing to 6.9 min.", "Our DFT code, r²SCAN single point, 33 runs (20 atoms, 108 k-points): 15 to 31 s each on 16 vCPUs (AMD EPYC), summing to 10 min.", "Our DFT code, r²SCAN DFPT permittivity and Born charges with their ground state (10 atoms, 192 k-points, 9×9×9 k-mesh for the density and further k-points of its own for the field's response): 1.8 min on 16 vCPUs (AMD EPYC).", "phonopy, phonon spectrum and thermal properties from given force constants (10 atoms): 4 s on 4 vCPUs (AMD EPYC).", "phonopy, phonon density of states from given force constants (10 atoms): 3 s on 4 vCPUs (AMD EPYC).", "Together these used 3.7 vCPU-hours."]}}